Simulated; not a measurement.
{"formula": "Rb8I3BrCl4", "space_group": "R-3m", "property": "refractive index and optical absorption", "method": {"name": "r²SCAN with spin–orbit coupling, by independent particles, with the shift that would give HSE06's gap without the coupling, and without excitons, local fields or phonons", "program": "dft", "known_error": "In our tests it missed 15 measured gaps of compounds of Tl, Pb or Bi by 0.4 eV on average, mostly too low, and eight refractive indices were 4% too high."}, "notes": ["Each transition is smeared by 0.1 eV, which limits how well an onset is placed.", "The onsets rest on HSE06's gap, which is too narrow in such halides, and leave out excitons, which lower a real edge and so take back part of that error. In our tests on five, that gap lay from 1.5 eV under the measured edge of absorption to 0.3 above it.", "The remaining notes are on the crystal's structure and ground state.", "The gap of a halide in r²SCAN+rVV10 is typically 25 to 35% too narrow, by our tests.", "With spin–orbit coupling a gap in r²SCAN+rVV10 is usually too narrow, so it needn't be nearer the real one than the gap without."], "structure": {"cell": {"a": 9.696, "c": 23.849}, "sites": [["Rb", "6c", 0, 0, 0.2603], ["Rb", "18h", 0.1628, 0.8372, 0.5913], ["I", "9d", 0.5, 0, 0.5], ["Br", "3b", 0, 0, 0.5], ["Cl", "3a", 0, 0, 0], ["Cl", "9e", 0.5, 0, 0]], "relaxed_in": "r²SCAN+rVV10", "starting_structure": "a calculated one from the Alexandria database"}, "values": {"refractive_index_at_long_wavelengths": 1.63, "electronic_permittivity": 2.64, "refractive_index_at_589_nm": 1.65, "refractive_index_at_589_nm_by_polarisation": {"across c": 1.65, "along c": 1.66}, "birefringence_at_long_wavelengths": 0.006, "birefringence_at_589_nm": 0.006, "abbe_number": 34, "onset_of_direct_absorption_at_1_per_μm_eV": 4.9, "onset_above_band_gap_eV": 0.2, "onset_of_direct_absorption_at_10_per_μm_eV": 6.02, "direct_absorption_at_589_nm_per_μm": 0, "efficiency_of_an_ideal_solar_cell_0.5_μm_thick_by_direct_absorption_percent": 0.0}, "ground_state": {"method": "r²SCAN+rVV10", "program": "dft", "energy_above_hull_meV_per_atom": 18, "magnetic_order": "none"}, "notes_on_the_results": {"notes": ["Every transition is moved up by 0.47 eV, which without the coupling would make the least direct gap 4.98 eV, as in HSE06. The coupling narrows r²SCAN's least direct gap by 0.28 eV, to 4.23 eV, which the shift makes 4.70 eV. It narrows r²SCAN's band gap by 0.28 eV, and the same change turns the 4.98 eV in HSE06 into 4.70 eV. The calculated cell is nearly 4 copies of a smaller one, whose bands it folds together, so the least direct gap here may be an indirect gap of that smaller cell.", "Some polarisation reaches 1 per μm at 4.82 eV, and at 5.00 eV all of them do, a spread of 0.18 eV. By axis, it is first reached at 4.82 eV across c and 5.00 eV along c.", "Up to 12 eV, the mean ε₂, smoothed by 0.1 eV, has peaks of 3.0 at 7.3 eV, 3.5 at 9.1 eV and 2.9 at 10.0 eV.", "Without the coupling, by the same functional and shift, absorption would reach 1 per μm at 5.06 eV, which is 0.08 eV above its band gap of 4.98 eV; the spread between polarisations would be 0.35 eV; the index at 589 nm would be 1.65; the Abbe number would be 34.7; a film's efficiency would be 0.0%."]}, "run_times": {"this_property": ["r²SCAN single point, 2 runs (16 atoms): 11 s (16 k-points) and 25 s (4×4×4 k-mesh) on 4 vCPUs (Intel Xeon).", "r²SCAN single point with band energies (16 atoms, 16 k-points, bands at 26 k-points): 7 s on 16 vCPUs (Intel Xeon).", "r²SCAN single point with band energies (16 atoms, 16 k-points, bands at 3 k-points): 10 s on 4 vCPUs (Intel Xeon).", "HSE06 single point (16 atoms, 2×2×2 k-mesh): 6 s on 16 vCPUs (AMD EPYC).", "r²SCAN+SOC single point with band energies (16 atoms, 16 k-points, with a search for the band edges over many further k-points): 7 s on 16 vCPUs (AMD EPYC).", "r²SCAN+SOC single point with independent-particle optics (16 atoms, 3×3×3 k-mesh, 9×9×9 k-mesh for the optics, 374 bands): 10 min on 16 vCPUs (Intel Xeon).", "r²SCAN single point with independent-particle optics (16 atoms, 3×3×3 k-mesh, 9×9×9 k-mesh for the optics, 187 bands): 32 s on 16 vCPUs (AMD EPYC).", "r²SCAN single point with independent-particle optics (16 atoms, 3×3×3 k-mesh, 187 bands, k·p interpolation between the k-points): 49 s on 4 vCPUs (Intel Xeon).", "Together these used 3.1 vCPU-hours."]}}